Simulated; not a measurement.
{"formula": "C17H8Fe2O5", "space_group": "P-1", "property": "spin–orbit splittings at the band edges", "method": {"name": "r²SCAN with spin–orbit coupling", "program": "dft", "known_error": "In our tests on 11 semiconductors with no atom heavier than tellurium, r²SCAN's split-off energies were typically 5% under the measured ones (in Carrier and Wei, arXiv:cond-mat/0403409), while its gaps are usually too narrow, and its spin splittings have had only one test against measurement (Sakano et al., arXiv:1205.3005)."}, "notes": ["The bands, and so the gap, were made self-consistent with spin–orbit coupling, with no atom moved.", "The crystal has an inversion, which with time reversal keeps every level twofold, so no band's spins are split.", "Coordinates of k are in the reciprocal axes of the conventional cell.", "The remaining notes are on the crystal's structure and ground state.", "In a crystal of molecules, the gap in r²SCAN+rVV10 was typically 35 to 45% narrower than by G₀W₀ in our tests."], "values": {"r²SCAN_gap_without_the_coupling_eV": 2.03, "r²SCAN_gap_with_the_coupling_eV": 2.02, "valence_top_at": "near k = (0.04, −0.04, 0.17)", "conduction_bottom_at": "near k = (0.13, 0.21, −0.42)", "valence_spin_splitting_meV": 0, "valence_spin_splitting_coefficient_α_eV_Å": 0, "conduction_spin_splitting_meV": 0, "conduction_spin_splitting_coefficient_α_eV_Å": 0}, "structure": {"cell": {"a": 7.574, "b": 7.795, "c": 12.818, "alpha": 88.04, "beta": 79.06, "gamma": 69.14}, "sites": [["Fe", "2i", 0.1556, 0.1349, 0.2195], ["Fe", "2i", 0.1916, 0.6281, 0.6683], ["H", "2i", 0.0091, 0.8437, 0.252], ["H", "2i", 0.1533, 0.1724, -0.0047], ["H", "2i", 0.1428, 0.5141, 0.0413], ["H", "2i", 0.2036, 0.8686, 0.074], ["H", "2i", 0.3282, 0.909, 0.5816], ["H", "2i", 0.3696, 0.6907, 0.2158], ["H", "2i", 0.4103, 0.4241, 0.4036], ["H", "2i", 0.4555, 0.2847, 0.9632], ["C", "2i", 0.018, 0.0259, 0.7862], ["C", "2i", 0.0568, 0.1655, 0.0681], ["C", "2i", 0.0892, 0.9887, 0.1135], ["C", "2i", 0.0881, 0.3778, 0.2518], ["C", "2i", 0.1192, 0.6708, 0.5463], ["C", "2i", 0.1337, 0.6917, 0.9092], ["C", "2i", 0.1857, 0.8679, 0.7454], ["C", "2i", 0.2159, 0.5376, 0.964], ["C", "2i", 0.2463, 0.3924, 0.6524], ["C", "2i", 0.2452, 0.7125, 0.8117], ["C", "2i", 0.2381, 0.037, 0.3349], ["C", "2i", 0.327, 0.8232, 0.6492], ["C", "2i", 0.3879, 0.0942, 0.1542], ["C", "2i", 0.3968, 0.4044, 0.9177], ["C", "2i", 0.4194, 0.5781, 0.7614], ["C", "2i", 0.4648, 0.6443, 0.6564], ["C", "2i", 0.4969, 0.4169, 0.8181], ["O", "2i", 0.074, 0.6982, 0.4646], ["O", "2i", 0.133, 0.508, 0.245], ["O", "2i", 0.2854, 0.2368, 0.6413], ["O", "2i", 0.2965, 0.9746, 0.4096], ["O", "2i", 0.4562, 0.9339, 0.8905]], "relaxed_in": "r²SCAN+rVV10", "starting_structure": "a measured one from the Crystallography Open Database"}, "ground_state": {"method": "r²SCAN+rVV10", "program": "dft", "energy_above_hull_meV_per_atom": 314, "magnetic_order": "none"}, "notes_on_the_results": {"notes": ["Without the coupling, neither edge is a threefold level that lies clear of the other bands, so no split-off energy is given.", "The remaining notes are on the crystal's structure and ground state.", "Its volume ends 5% smaller than in the measured structure from which it began. The calculation leaves out thermal and zero-point expansion."]}, "run_times": {"this_property": ["r²SCAN single point, 2 runs (64 atoms): 18 s (18 k-points) and 44 s (75 k-points) on 16 vCPUs (Intel Xeon).", "r²SCAN single point with band energies, 2 runs (64 atoms, 18 k-points): 37 s (bands at 31 k-points) and 72 s (bands at 95 k-points) on 16 vCPUs (Intel Xeon).", "r²SCAN+SOC single point with band energies (64 atoms, 18 k-points, with a search for the band edges over many further k-points): 63 s on 16 vCPUs (Intel Xeon).", "Together these used 62 vCPU-minutes."]}}